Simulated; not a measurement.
{"formula": "CaRuO3", "space_group": "I4/mcm", "property": "relaxed structure and formation energy", "method": {"name": "r²SCAN", "program": "dft", "known_error": "On oxides and halides in our tests, it missed measured formation enthalpies by 0.07 eV per atom and volumes by 1% on average. Its competing phases and elements may have used any of our builds. Put on one zero, their energies agreed within 0.13 meV per atom in nine of ten, but about one magnetic run in fifty ended in another state."}, "notes": ["A learned potential took the relaxation's first steps, and DFT finished it. No distortion of lower symmetry was looked for, except any that an order of spins or orbitals brings, so the crystal may be unstable against one.", "The hull is built from a list of measured and predicted phases of these elements, in the same method. Most of those were relaxed by a learned potential and then loosely by DFT, which in a few left the potential's cell as it was.", "In our tests the cohesive energies of 22 transition metals missed by 0.4 eV per atom on average, and a compound carries its elements' errors in proportion.", "The states at the Fermi level are averaged over about 0.1 eV.", "A label such as O1 counts that element's sites, in the structure's order.", "The formation energy is relative to fcc Ca, hcp Ru and O₂ molecules.", "Without a U, r²SCAN can turn an insulating oxide or halide with moments into a metal.", "The calculation leaves out spin–orbit coupling, which is strong on Ru, and can change or remove the moments, and with them the order and any gap.", "r²SCAN can give a metal moments that are too large, or that the real one lacks, and can choose the wrong order."], "caution": "Some of these results are doubtful; see the notes after them.", "structure": {"cell": {"a": 5.377, "c": 7.907}, "sites": [["Ca", "4b", 0, 0.5, 0.25], ["Ru", "4c", 0, 0, 0], ["O", "4a", 0, 0, 0.25], ["O", "8h", 0.1815, 0.6815, 0]], "relaxed_in": "r²SCAN", "before_relaxation": {"source": "a calculated one from the Alexandria database", "space_group": "I4/mcm", "cell": {"a": 5.561, "c": 7.674}, "sites": [["Ca", "4b", 0, 0.5, 0.25], ["Ru", "4c", 0, 0, 0], ["O", "4a", 0, 0, 0.25], ["O", "8h", 0.1791, 0.6791, 0]]}}, "values": {"formation_energy_eV_per_atom": -2.022, "energy_above_hull_meV_per_atom": 53, "cohesive_energy_eV_per_atom": 5.4, "band_gap_eV": 0.0, "states_at_fermi_level_per_eV_per_atom": 0.26, "unenhanced_sommerfeld_coefficient_mJ_per_K2_per_mol_of_atoms": 0.61, "density_g_per_cm3": 5.5, "volume_Å3_per_atom": 11.43, "magnetic_order": "ferromagnetic", "kind_of_order_is_decided_in_this_method": true, "net_moment_μB_per_formula_unit": 2.0, "dimensions_of_bonding": 3, "is_polar": false, "nearest_neighbours_Å": {"Ru–O": 1.97, "Ca–O": 2.41}, "neighbours": {"Ca": "8 O (4 at 2.41 and 4 at 2.69 Å) [4 more O at 3.13 Å]", "Ru": "6 O (4 at 1.97 and 2 at 1.98 Å) [RuO₆ octahedron]", "O1": "2 Ru at 1.98 Å (180° apart) and 4 Ca at 2.69 Å", "O2": "2 Ru at 1.97 Å (149° apart) and 2 Ca at 2.41 Å"}, "shortest_distances_of_other_pairs_Å": {"Ca–Ru": 3.34, "Ca–Ca": 3.8, "Ru–Ru": 3.8}, "lowest_mixture_of_other_formulas": [{"formula": "Ca3Ru2O7", "space_group": "Cmc2_1", "share_of_atoms": 0.8, "formation_energy_eV_per_atom": -2.258, "structure_is_from": "the Materials Project"}, {"formula": "RuO2", "space_group": "P4_2/mnm", "share_of_atoms": 0.2, "formation_energy_eV_per_atom": -1.193, "structure_is_from": "the Materials Project"}], "energy_above_that_mixture_meV_per_atom": 23}, "measured": ["Measured on CaRuO3 (Pnma): Sommerfeld coefficient 14.6 mJ/(K² mol of atoms) (from the specific heat).", "Measured on CaRuO3 (Pnma): Sommerfeld coefficient 16.8 mJ/(K²·mol of atoms) (polycrystal, specific heat).", "Measured on CaRuO3 (Pnma): band gap 0 eV (a metal, no gap).", "Measured on CaRuO3 (Pnma): volume 11.29 Å³/atom (diffraction)."], "notes_on_the_results": {"notes": ["Through its 8 O, Ca shares edges with 6 Ca and 8 Ru, and corners with 4 Ca. Through its 6 O, Ru shares edges with 8 Ca, and corners with 6 Ru (Ru–O–Ru 149 to 180°).", "The crystal lies 53 meV per atom above another structure of this formula, a measured one (COD 1533864) in space group Pnma. That structure has a formation energy of −2.075 eV per atom and 11.3 Å³ per atom, and is listed with 20 atoms in its primitive cell. On its own mesh of k-points, that structure's gap is zero in r²SCAN (a full calculation may find another magnetic order, and a gap that differs by about 1 eV).", "The Ru ions lie on a symmetry axis and, by a rough count from the net moment, may have their d level partly filled, and no run started from a Jahn–Teller distortion that alternates from ion to ion. So r²SCAN could have missed a gap that needs such a distortion, or an order of the orbitals or charges.", "Its electrons could fill whole bands, but these overlap the next by at least 1.56 eV."]}, "run_times": {"relaxation_and_ground_state": ["The learned potential PET-MAD, first guess at the structure, which DFT may not use (10 atoms): 13 s on 4 vCPUs (Intel Xeon).", "r²SCAN single point, 10 runs: from 7 s (10 atoms, 75 k-points, spin-polarised) to 25 s (20 atoms, 108 k-points, spin-polarised, light settings) on 4 vCPUs (AMD EPYC), summing to 2.9 min.", "r²SCAN single point, 6 runs (spin-polarised): from 6 s (20 atoms, 108 k-points, light settings) to 45 s (40 atoms, 196 k-points) on 16 vCPUs, summing to 1.7 min.", "r²SCAN relaxation, 7 runs (spin-polarised): from 11 s (10 atoms, 784 k-points, 4 steps) to 37 s (40 atoms, 196 k-points, 5 steps) on 16 vCPUs, summing to 2.2 min.", "r²SCAN single point with band energies (10 atoms, 784 k-points, bands at 163 k-points, spin-polarised): 14 s on 16 vCPUs (AMD EPYC).", "r²SCAN single point with band energies (10 atoms, 784 k-points, bands at 3 k-points, spin-polarised): 23 s on 4 vCPUs (AMD EPYC).", "Together these used 79 vCPU-minutes."]}}